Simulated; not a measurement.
{"formula": "Ba3ThSe5S2", "space_group": "Imm2", "property": "point defect", "of": {"defect": "O on S's site"}, "method": {"name": "r²SCAN+rVV10 supercell at one k-point, searched from several starting structures in PBEsol, corrected for its size, and set against HSE06's band edges", "program": "VASP 6.6.1, with our DFT code for the band edges and the permittivity, and pydefect 0.10.1 for the correction", "known_error": "This sort of defect wasn't checked systematically, but donors' levels deeper than 0.1 eV were 0.4 eV from measured ones on average, and anion vacancies' 0.6 eV, and localised holes were up to 0.8 eV too deep; formation energies were 0.5 eV off for Schottky and Frenkel pairs, nearly all in halides, and a like calculation of neutral oxygen vacancies was 0.8 eV off."}, "notes": ["Charges from +2 to −4 were calculated, in a supercell of 55 atoms whose images lie 11.7 Å apart. There, at one mean-value k-point, away from Γ, VASP relaxed 24 defect structures with PBEsol, and then, with r²SCAN+rVV10, the best at each charge that the defect held. A relaxation stops, often at its first step in the second functional, once it is predicted to gain under 4 meV more in the first or 8 meV in the second, and that gain is counted. One that runs out of steps may have up to 50 meV left. The size correction (after Kumagai and Oba) uses a static permittivity of 10.3 to 13.3 by axis.", "O₂ is taken as no richer than at 1000 K and 1 bar, and all else is at 0 K.", "The remaining notes are on the crystal's structure and ground state.", "The gap in r²SCAN+rVV10 is typically 20 to 30% too narrow, by our tests."], "caution": "Some of these results are doubtful; see the notes after them.", "structure": {"cell": {"a": 5.818, "b": 12.45, "c": 9.342}, "sites": [["Ba", "2a", 0, 0, 0], ["Ba", "4d", 0, 0.2625, 0.2986], ["Th", "2b", 0, 0.5, 0.92], ["Se", "2a", 0, 0, 0.3603], ["Se", "4d", 0, 0.2652, 0.9537], ["Se", "4d", 0, 0.4046, 0.6177], ["S", "4c", 0.3196, 0, 0.7088]], "relaxed_in": "r²SCAN+rVV10", "starting_structure": "a calculated one, made by putting other elements into a structure from the Materials Project or the Crystallography Open Database and relaxing it with the learned potential PET-OMat"}, "values": {"host_band_gap_eV": 2.48, "stable_charges": [1, 0], "further_charges_may_be_stable": true, "transition_levels": [{"charges": "+1/0", "above_valence_band_eV": 0.16, "below_conduction_band_eV": 2.32}], "formation_energy_with_fermi_level_at_valence_band_top_eV": {"+2": 2.8, "+1": 2.21, "0": 2.38}, "formation_energy_with_fermi_level_in_mid_gap_eV": null, "growth_for_these_energies": {"favours_the_defect": "most", "chemical_potentials_from_elements_at_0_K_eV": {"O": -3.56, "S": -0.47}, "in_equilibrium_with": ["the phases into which the crystal would decompose, in its place", "solid BaSe from the Materials Project", "solid BaSe₃ from the Materials Project", "solid BaTh₂S₅ from the Materials Project", "solid Ba₃ThSe₇ from the Materials Project", "solid ThOS from the Materials Project"]}, "unpaired_electrons": {"+1": 1, "0": 0}}, "ground_state": {"method": "r²SCAN+rVV10", "program": "our DFT code", "energy_above_hull_meV_per_atom": 33, "magnetic_order": "none"}, "notes_on_the_results": {"notes": ["Aligned by the mean electrostatic potential, HSE06's valence-band top lies 0.29 eV below r²SCAN+rVV10's, and its conduction-band bottom 0.39 eV above r²SCAN+rVV10's, whose gap is 1.80 eV with the supercell's settings. These values leave out spin–orbit coupling, which narrows the ground state's gap by 0.05 eV. Unless it is said below, a deep level stays put while those edges move, so its depth changes by that edge's shift.", "At the level (+1/0) the hole is localised on a pair of Se that were 3.56 Å apart. Its energy is taken from the orbital that it empties, in the distorted cell with that orbital filled, since r²SCAN would spread it out, and moves with the valence-band top from r²SCAN to HSE06. In our tests holes that spread this far over their neighbours came out 0.2 to 0.3 eV too deep in a cell of the usual size.", "At a charge of 0, it has 1 S at 1.72 Å, where S had 1 S at 2.10 Å, and lies 0.5 Å off the site. At a charge of −2, it has 1 Th at 2.06 Å, where S had 1 S at 2.10 Å (of which 1 S is now 2.71 Å away), and lies 0.4 Å off the site, and 2 S atoms have moved 0.7 to 0.9 Å off their sites. At a charge of −4, it has 1 Th at 2.05 Å, where S had 1 S at 2.10 Å (of which 1 S is now 2.76 Å away), and lies 0.3 Å off the site, and 2 S atoms have moved 0.7 to 0.9 Å off their sites. At a charge of +1 the defect has the localised hole. It is shared by two Se, which close from 3.56 to 3.24 Å and hold 30% and 29% of its orbital.", "At a charge of +2 it or the atoms near it can rearrange, but the best such structure that was found misses being stable by 0.59 eV where it comes nearest: it has 1 S at 1.51 Å, where S had 1 S at 2.10 Å (of which 1 S is now 3.20 Å away), and lies 1.2 Å off the site, and 2 S atoms have moved 1.9 to 2.0 Å towards the defect's site.", "These energies put the crystal 33 meV per atom above its competing phases of other formulas, so it is taken as level with them, which narrows the chemical potentials' range or fixes them.", "The following capture's numbers are only for information, and aren't settled, since the energy of one of its two charges isn't. At a charge of −4 the defect can capture a hole from the valence-band top, which frees 1.85 eV. The atoms then move, by 6.3 amu^½ Å in mass-weighted distance, and give 0.69 eV to phonons, so the emission peaks at 1.16 eV. Of that relaxation, 0.18 eV is the correction for the cell's size, mostly for the ions' polarisation beyond it. The motion and its forces are only those within the cell. By the forces that set off that motion, the phonons' mean energy is 14 meV, and so the Huang–Rhys factor is 51. That makes the band 0.23 eV wide at half its height in the cold, and 0.45 eV at 300 K. The two states' parabolas cross 0.49 eV up, which is the classical barrier to capture without light. Any error in HSE06's gap passes into these energies. This capture is at the level (−3/−4), 1.85 eV above the valence-band top and 0.63 eV below the conduction-band bottom. That isn't among the levels above, since the state at a charge of −3 misses being stable by 0.04 eV where it comes nearest. In that state, with one unpaired electron and 86% of the atoms' spin on two Se, it has 1 Th at 2.06 Å, where S had 1 S at 2.10 Å (of which 1 S is now 2.73 Å away), and lies 0.4 Å off the site, and 2 S atoms have moved 0.7 to 0.9 Å off their sites.", "These further numbers aren't settled. A state at a charge of −1 isn't counted, since a carrier might trap itself more deeply. If it is counted, then by r²SCAN+rVV10's own states, at +2, +1, 0, −1, −2, −3 and −4, without the trapped one, the metastable (−1/−2) lies 0.69 eV above the valence-band top.", "At a charge of −2, but for the move of the conduction-band bottom to HSE06's, electrons are bound hardly more deeply than in the perfect crystal, if at all, and may lie on the host. So that charge isn't counted. At a charge of −4, but for the move of the conduction-band bottom to HSE06's, electrons are bound hardly more deeply than in the perfect crystal, if at all, and may lie on the host. So that charge isn't counted. Whether a charge more negative than 0 is stable isn't known, since that turns on an energy that this method can't give.", "These numbers aren't settled, and are only for information. With the Fermi level at the valence-band top, the formation energy came out at 4.76 eV at a charge of −2, 6.68 eV at −3 and 8.54 eV at −4. Counted from the valence-band top, the runs put the level (0/−2) at 1.19 eV and the level (−2/−4) at 1.89 eV. In mid-gap the formation energy came out at 2.28 eV.", "At a charge of +1 the hole is no deeper than so loose a carrier can come out too deep, so it may not be localised at all. An electron that might trap itself beside it wasn't sought. Only the nearest neighbours are listed, so longer bonds may be left out. HSE06 often makes so wide a gap too narrow, by a few tenths of an eV or, in the widest, by over 2 eV, so levels may lie further from one edge or both than is given, and one just inside the true gap may be missed. The edges' error also passes into the formation energies of charged states, and of those with a shallow or localised carrier."]}, "run_times": {"this_property": ["Our DFT code, r²SCAN single point, 2 runs (11 atoms): 14 s (32 k-points) and 29 s (135 k-points) on 4 vCPUs (Intel Xeon).", "Our DFT code, r²SCAN single point with band energies, 4 runs (11 atoms): from 14 s (32 k-points, bands at 17 k-points) to 38 s (32 k-points, bands at 57 k-points) on 4 vCPUs, summing to 93 s.", "Our DFT code, HSE06 single point with band energies (11 atoms, 32 k-points, bands at 2 k-points): 1.9 min on 16 vCPUs (Intel Xeon).", "Our DFT code, r²SCAN DFPT Γ-point phonons, permittivity and Born charges with their ground state (11 atoms, 45 k-points, further k-points of its own for the field's response): 35 s on 16 vCPUs (AMD EPYC).", "pydefect, finite-size charge corrections, 36 runs: 2 to 3 s each on 4 vCPUs, summing to 75 s.", "Its runs, timed or not, include those on the perfect crystal, and any on an element, but not those behind its hull of competing phases."]}}